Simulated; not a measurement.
{"formula": "Y2CoCrO6", "space_group": "P2_1/c", "property": "refractive index and optical absorption", "method": {"name": "r²SCAN+U by independent particles, moved to HSE06's gap, without excitons, local fields, phonons or spin–orbit coupling", "program": "dft"}, "notes": ["In a magnet one shift for all transitions is crude, and those within an ion's own shell, which colour many such crystals, are missing.", "The onsets share the error of HSE06's gap. In our tests on 44 magnetic insulators of 3d metals, HSE06 missed the measured gap, mostly an edge of absorption, by 0.7 eV on average, and was usually too wide.", "The remaining notes are on the crystal's structure and ground state.", "In our tests on oxides, the gap in r²SCAN with a U missed measured ones by 0.5 eV on average, and was about as often too wide as too narrow.", "r²SCAN+U can choose the wrong magnetic order, or give one to a crystal that really has none."], "caution": "Some of these results are doubtful; see the notes after them.", "structure": {"cell": {"a": 5.2, "b": 5.484, "c": 9.079, "beta": 124.72}, "sites": [["Y", "4e", 0.2317, 0.0681, 0.7497], ["Co", "2a", 0, 0, 0], ["Cr", "2d", 0.5, 0, 0.5], ["O", "4e", 0.1398, 0.2013, 0.4478], ["O", "4e", 0.2509, 0.6965, 0.4485], ["O", "4e", 0.3482, 0.0315, 0.2466]], "relaxed_in": "r²SCAN+U (U = 2.3 eV on Co and 1 eV on Cr)", "starting_structure": "a guess, made by putting other elements into another crystal's structure, and relaxing or resizing it with learned potentials"}, "values": {"refractive_index_at_long_wavelengths": 2.2, "electronic_permittivity": 4.85, "refractive_index_at_589_nm": 2.28, "refractive_index_at_589_nm_by_polarisation": {"at 21° from c": 2.26, "at 13° from a": 2.28, "along b": 2.3}, "birefringence_at_long_wavelengths": 0.036, "birefringence_at_589_nm": 0.042, "abbe_number": 19, "onset_of_direct_absorption_at_1_per_μm_eV": 3.53, "onset_above_band_gap_eV": 0.27, "onset_of_direct_absorption_at_10_per_μm_eV": 3.73, "direct_absorption_at_589_nm_per_μm": 0, "efficiency_of_an_ideal_solar_cell_0.5_μm_thick_by_direct_absorption_percent": 1.2}, "ground_state": {"method": "r²SCAN+U", "program": "dft", "energy_above_hull_meV_per_atom": 6, "magnetic_order": "ferromagnetic"}, "notes_on_the_results": {"notes": ["The shift to HSE06's gap, of 1.41 eV, is probably set by d or f levels. It would then be false for the other transitions, and this spectrum far from the real one.", "Every transition is moved up by 1.41 eV, which makes the least direct gap 3.32 eV, as in HSE06. The band gap in HSE06 is 3.26 eV, and without phonons nothing is absorbed between the two.", "The transition across r²SCAN+U's least direct gap, at Γ, is forbidden or nearly so: its Kane energy 2|p|²/m is under 0.01 eV. The first transition at that point whose mean Kane energy is 1 eV or more lies 1.36 eV higher.", "The polarisations' onsets lie close together: their spread, from where one reaches 1 per μm to where all do, is 0.04 eV.", "Up to 10 eV, the mean ε₂, smoothed by 0.1 eV, has peaks of 3.6 at 4.0 eV, 3.1 at 5.1 eV and 5.6 at 7.9 eV.", "If this gap lies between the filled and the empty d levels of Co, HSE06 may overstate it, since in pyrite it sets such levels over 1 eV farther apart than GW does (Zhang and Jiang, 2021, Front. Chem. 9, 747972). The onsets would then be too high, and the index too low."], "on_the_method": {"known_error": "In our test on pyrite, in which so large a shift was set by d levels, this method put the edge of absorption over 1 eV too high."}}, "run_times": {"this_property": ["HSE06 single point with band energies (20 atoms, 36 k-points, bands at 9 k-points, spin-polarised): 1.8 min on 16 vCPUs (AMD EPYC).", "r²SCAN+U single point with independent-particle optics, 2 runs (20 atoms, 200 k-points, spin-polarised): 1.7 min (1 k-point for the optics, 67 empty bands) and 18 min (91 empty bands, k·p interpolation between the k-points) on 16 vCPUs (AMD EPYC).", "Together these used 5.9 vCPU-hours."]}}